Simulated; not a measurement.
{"formula": "CsBrF6", "space_group": "R-3", "property": "Seebeck coefficient against doping and temperature", "of": {"carriers": "electrons"}, "method": {"name": "Boltzmann equation at a constant relaxation time, on HSE06's bands with spin–orbit coupling, as our own script fitted them to its levels and r²SCAN's", "program": "The DFT code and BoltzTraP2 26.3.1", "known_error": "In our only tests with gaps over 1 eV in r²SCAN, on three oxides and TiCoSb, whose gaps reach 2.2 eV, it fell short of all 14 measured coefficients, typically by a third."}, "notes": ["BoltzTraP2 interpolated the bands from 64 k-points that symmetry leaves distinct, and misses further points near the edges by about 1 meV.", "Each mass is that of one parabolic band with as many electrons and the same conductivity or Seebeck coefficient.", "The values without an axis are for grains of all orientations side by side.", "While one sign of carrier conducts, the coefficient depends on how the relaxation time changes with energy, and not on its length. The second set of values has scattering in proportion to the density of states, which in doped crystals missed measurements by more, nearly always falling short, and sometimes had the wrong sign.", "Doping only moves the Fermi level in the static crystal's bands, which is crude at 10²¹ per cm³. Phonon drag and polarons are left out, and whether the crystal can be so doped or so heated isn't calculated.", "The remaining notes are on the crystal's structure and ground state.", "The gap of a halide in r²SCAN is typically 25 to 35% too narrow, by our tests."], "caution": "Some of these results are doubtful; see the notes after them.", "structure": {"cell": {"a": 7.886, "c": 8.006}, "sites": [["Cs", "3a", 0, 0, 0], ["Br", "3b", 0, 0, 0.5], ["F", "18f", 0.0521, 0.2139, 0.6377]], "relaxed_in": "r²SCAN", "starting_structure": "a measured one from the Crystallography Open Database"}, "values": {"net_doping_per_cm3": [1e+18, 1e+19, 1e+20, 1e+21], "seebeck_coefficient_microvolt_per_K": {"300 K": [-773, -574, -376, -180], "600 K": [-805, -606, -408, -205], "900 K": [-816, -618, -419, -216]}, "seebeck_coefficient_with_scattering_by_density_of_states_microvolt_per_K": {"300 K": [-719, -521, -323, -134], "600 K": [-781, -582, -384, -184], "900 K": [-804, -605, -406, -205]}, "seebeck_coefficient_by_axis_microvolt_per_K": {"a": {"300 K": [-770, -572, -374, -178], "600 K": [-804, -606, -407, -205], "900 K": [-816, -618, -419, -216]}, "c": {"300 K": [-778, -579, -381, -182], "600 K": [-806, -607, -408, -206], "900 K": [-816, -618, -419, -216]}}, "conductivity_over_relaxation_time_1e18_per_ohm_m_s": {"300 K": [0.0031, 0.031, 0.31, 2.7], "600 K": [0.0017, 0.017, 0.16, 1.5], "900 K": [0.0011, 0.011, 0.11, 1.0]}, "conductivity_over_relaxation_time_by_axis_1e18_per_ohm_m_s": {"a": {"300 K": [0.0031, 0.031, 0.3, 2.7], "600 K": [0.0016, 0.016, 0.16, 1.5], "900 K": [0.0011, 0.011, 0.11, 1.0]}, "c": {"300 K": [0.0032, 0.032, 0.32, 2.8], "600 K": [0.0017, 0.017, 0.17, 1.6], "900 K": [0.0012, 0.012, 0.12, 1.1]}}, "fermi_level_above_the_conduction_band_bottom_eV": {"300 K": [-0.18, -0.12, -0.06, 0.0], "600 K": [-0.42, -0.3, -0.18, -0.06], "900 K": [-0.66, -0.48, -0.3, -0.12]}, "conductivity_mass_in_electron_masses": {"300 K": [9.0, 9.0, 9.2, 10], "600 K": [17, 17, 17, 19], "900 K": [25, 25, 26, 28]}, "seebeck_mass_in_electron_masses": {"300 K": [8.7, 8.7, 8.7, 8.0], "600 K": [5.6, 5.6, 5.5, 5.0], "900 K": [4.1, 4.0, 4.0, 3.7]}, "highest_power_factor_over_relaxation_time_1e10_W_per_m_K2_s": {"300 K": 8.9, "600 K": 6.4, "900 K": 4.8}, "doping_at_that_power_factor_per_cm3": {"300 K": 9e+20, "600 K": 1e+21, "900 K": 1e+21}, "seebeck_coefficient_at_that_power_factor_microvolt_per_K": {"300 K": -190, "600 K": -205, "900 K": -216}, "gap_of_these_bands_eV": 5.03}, "ground_state": {"method": "r²SCAN", "program": "dft", "energy_above_hull_meV_per_atom": 0, "magnetic_order": "none"}, "notes_on_the_results": {"notes": ["The electrons are so heavy that they may hop rather than move in bands, which the calculation assumes.", "The bands are r²SCAN's, corrected by a fit to HSE06's own levels at 53 k-points. Near the edges the fit misses a point that is left out of it by about 1 meV, on average.", "The bands have a gap of 5.03 eV, against a gap of 4.12 eV in r²SCAN with spin–orbit coupling.", "Within 0.3 eV of their bottom, the conduction bands have minima at the zone-boundary point k = (0.5, 0, 0.5) (3 valleys). Here k is in the reciprocal axes of the conventional cell. Valleys with a barrier of under 15 meV between them count as one.", "The highest power factor is sought among the dopings of 10¹⁷ to 10²¹ per cm³ that give the coefficient the carriers' own sign, and leave the Fermi level within 0.5 eV of the gap. At 600 and 900 K it is still rising at one of those limits."]}, "run_times": {"this_property": ["r²SCAN+SOC single point with band energies, 3 runs (8 atoms, 81 k-points): from 6 s (bands at 12 k-points) to 9 s (bands at 50 k-points) on 16 vCPUs (AMD EPYC), summing to 23 s.", "r²SCAN+SOC single point with band energies (8 atoms, 81 k-points, bands at 4 k-points): 6 s on 4 vCPUs (AMD EPYC).", "Gaussian-process model of a hybrid's correction to the bands, 3 runs: 1 s each on 4 vCPUs (AMD EPYC), summing to 3 s.", "HSE06+SOC single point with band energies, 2 runs (8 atoms, 54 k-points, light settings): 67 s (bands at 18 k-points) and 75 s (bands at 23 k-points) on 16 vCPUs (AMD EPYC).", "BoltzTraP2, band interpolation and Boltzmann transport (8 atoms, 4 bands, 64 irreducible k-points): 4 s on 4 vCPUs (AMD EPYC).", "BoltzTraP2, band interpolation and search for valleys (8 atoms, 4 bands, 64 irreducible k-points): 2 s on 4 vCPUs (AMD EPYC).", "Together these used 45 vCPU-minutes."]}}